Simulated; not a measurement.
{"formula": "Y2FeB", "space_group": "R3m", "property": "one free layer's structure and bands, and the energy to peel it off the crystal", "method": {"name": "r²SCAN+rVV10", "program": "dft", "known_error": "Layers with moments or a Hubbard U are all but untested against measurement, and in our tests of r²SCAN+rVV10 on others its exfoliation energies lay within the wide scatter of measurements for three crystals and 35% under the one measurement for a fourth, and of gapless layers only graphene has been compared, whose work function it put 0.3 eV too low."}, "notes": ["Energies are for each Å² that the layer has in the crystal.", "The layer's values leave out spin–orbit coupling.", "The free layer keeps the order of spins that it has within the crystal, and no other was tried.", "r²SCAN can give a metal moments that the real one lacks, so the layer's may be false, and so may the bands that it has with them.", "The layer was relaxed with about 14 Å of vacuum between its images, keeping its symmetry, and wasn't tested for distortions or unstable vibrations. Its cell is converged to about 0.3% by its stress, with any steps made between relaxations in fixed cells.", "The space group and the ground state are the bulk crystal's, as are the sizes of the errors in the later notes, though their warnings about the method hold for the layer too.", "The remaining notes are on the crystal's structure and ground state.", "r²SCAN puts the magnetic metals Cr, Fe and Co too low in energy beside many of their compounds, so one that has been made can seem unstable, most of all where that element is among its competing phases.", "r²SCAN+rVV10 can give a metal moments that are too large, or that the real one lacks, and can choose the wrong order."], "caution": "Some of these results are doubtful; see the notes after them.", "values": {"exfoliation_energy_meV_per_Å2": 104.0, "exfoliation_energy_meV_per_atom": 299, "layer_band_gap_eV": 0.0, "layer_states_at_fermi_level_per_eV_per_atom": 0.3, "layer_work_function_eV": 3.59, "layer_magnetic_order": "ferromagnetic", "layer_net_moment_μB_per_formula_unit": 0.55, "layer_thickness_between_outermost_nuclei_Å": 3.48, "layer_strain_when_freed_percent": 1.6, "layer_spacing_in_the_crystal_Å": 7.05, "shortest_contact_between_layers_Å": 3.95}, "structure": {"free_layer": {"layer_group_in_its_standard_setting": "p-6m2", "cell": {"a": 3.705, "b": 3.705, "gamma": 120.0}, "columns": ["element", "x", "y", "height_Å", "moment_within_its_sphere_μB"], "atoms": [["Y", 0.0, 0.0, -1.74, -0.13], ["Y", 0.0, 0.0, 1.74, -0.13], ["Fe", 0.3333, 0.6667, 0.0, 1.69], ["B", 0.6667, 0.3333, 0.0, -0.06]], "relaxed_in": "r²SCAN+rVV10"}, "bulk_crystal": {"cell": {"a": 3.645, "c": 21.155}, "sites": [["Y", "3a", 0, 0, 0], ["Y", "3a", 0, 0, 0.1751], ["Fe", "3a", 0, 0, 0.4199], ["B", "3a", 0, 0, 0.7554]], "relaxed_in": "r²SCAN+rVV10", "starting_structure": "a calculated one from the Alexandria database"}}, "ground_state": {"method": "r²SCAN+rVV10", "program": "dft", "energy_above_hull_meV_per_atom": 126, "magnetic_order": "ferromagnetic"}, "notes_on_the_results": {"notes": ["Those differ slightly, which adds to the error of any difference between the runs, and can by itself fail a check.", "The shortest contact between the crystal's layers is Y–Y, which may be partly a chemical bond, unlike those in the van der Waals crystals of our tests."]}, "run_times": {"this_property": ["r²SCAN+rVV10 single point, 2 runs (4 atoms, 2,250 k-points, spin-polarised): 39 to 75 s each on 16 vCPUs (AMD EPYC).", "r²SCAN+rVV10 single point, 2 runs (4 atoms, 225 k-points, spin-polarised, cell with vacuum): 55 to 77 s each on 4 vCPUs (Intel Xeon).", "r²SCAN+rVV10 relaxation in a fixed cell, 3 runs (4 atoms, 225 k-points, spin-polarised, cell with vacuum): from 47 s (3 steps) to 68 s (5 steps) on 16 vCPUs (Intel Xeon), summing to 3.0 min.", "r²SCAN+rVV10 single point with band energies (4 atoms, 225 k-points, bands at 108 k-points, spin-polarised, cell with vacuum): 33 s on 16 vCPUs (Intel Xeon).", "Together these used 97 vCPU-minutes."]}}